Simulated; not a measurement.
{"series": "Core levels after adsorption of ZrCl4 on NHx-ended silicon nitride", "what_changes": "its form and face", "about": "These values are gathered from the members' own records, and the series may have further members that aren't given here. A pair of members is compared in the methods that have both. The methods disagree on it if two put it in opposite orders, each by more than any stated margin, and it's otherwise too close to tell if one is within that margin. Signs are counted likewise. A percentage is null where the mean size is within the margin. Agreement between methods doesn't show that they're right.", "quantities": [{"quantity": "Zr 3d5/2 binding energy from the clean face's vacuum level, in eV", "methods_and_checks": ["Plane-wave PAW DFT in VASP 6.6.1, as the difference of total energies with and without a core hole, corrected on a surface for the hole's periodic images. Each functional takes the same structure, which r²SCAN+rVV10 in our DFT code relaxed, mostly from a learned potential's proposal. Each element's binding energies are tied to one measured line, so the functionals' agreement on their size shows little, and it's their changes between members that test them. The runs have a frozen core, and on our test molecules r²SCAN's 2p shifts of Al, Si, P and S were on average 6 to 7% larger than all-electron PySCF's, by up to 0.6 eV, and some metals' were off by as large a share or more. A small shift whose initial- and final-state parts nearly cancel can be off by a larger one. A member with unlike atoms of an element gives the sort that its note names. Unless the quantity names an element, that atom can be of another element from one member to the next, as the one that binds comes first. Outside metals each face has its own zero, its vacuum level, so a change of binding energy between faces includes that of their potentials, and spectra wouldn't show it as it stands. Members can differ in their site and coverage, and their own records have the known errors."], "members": [{"member": "β-Si₃N₄(0001) with 6.0 NH₂ and 6.0 NH per nm²", "note": "3d5/2 of Zr in ZrCl4, bonded to 4 Cl, and to N of the surface; its sort is unchecked against measurements", "r²SCAN": 185.45, "HSE06": 185.45, "PBEsol": 185.06}, {"member": "β-Si₃N₄(10-10) with 4.5 NH₂ and 4.5 NH per nm²", "note": "3d5/2 of Zr in ZrCl4, bonded to 4 Cl, and to 2 N of the surface; its sort is unchecked against measurements", "r²SCAN": 186.24, "HSE06": 186.25, "PBEsol": 185.82}, {"member": "amorphous Si₃N₄ with 4.3 NH₂ and 4.3 NH per nm²", "note": "3d5/2 of Zr in ZrCl4, bonded to 4 Cl, and to 2 N of the surface; its own record has a doubt; its sort is unchecked against measurements. Its energy was slow to settle, probably as electrons drifted into a level that the hole pulls down, so every functional's value may include some or all of that transfer.", "r²SCAN": 186.22, "HSE06": 186.28, "PBEsol": 185.8}], "agreement": {"margin": 0.1, "all methods": {"on_each_member's_sign": {"agree": 3, "disagree": 0}, "on_each_pair's_order": {"agree": 2, "disagree": 0, "too_close_to_tell": 1}}, "HSE06 against r²SCAN": {"on_each_member's_sign": {"agree": 3, "disagree": 0}, "on_each_pair's_order": {"agree": 2, "disagree": 0, "too_close_to_tell": 1}, "mean_difference": 0.0233, "mean_absolute_difference_as_percent_of_the_mean_size": 0.0, "mean_absolute_difference_in_changes_between_members_as_percent_of_their_mean_size": 7.6}, "PBEsol against r²SCAN": {"on_each_member's_sign": {"agree": 3, "disagree": 0}, "on_each_pair's_order": {"agree": 2, "disagree": 0, "too_close_to_tell": 1}, "mean_difference": -0.41, "mean_absolute_difference_as_percent_of_the_mean_size": 0.2, "mean_absolute_difference_in_changes_between_members_as_percent_of_their_mean_size": 3.8}}}, {"quantity": "shift from free ZrCl4's Zr bonded to 4 Cl, in eV", "methods_and_checks": ["Plane-wave PAW DFT in VASP 6.6.1, as the difference of total energies with and without a core hole, corrected on a surface for the hole's periodic images. Each functional takes the same structure, which r²SCAN+rVV10 in our DFT code relaxed, mostly from a learned potential's proposal. Each element's binding energies are tied to one measured line, so the functionals' agreement on their size shows little, and it's their changes between members that test them. The runs have a frozen core, and on our test molecules r²SCAN's 2p shifts of Al, Si, P and S were on average 6 to 7% larger than all-electron PySCF's, by up to 0.6 eV, and some metals' were off by as large a share or more. A small shift whose initial- and final-state parts nearly cancel can be off by a larger one. A member with unlike atoms of an element gives the sort that its note names. Unless the quantity names an element, that atom can be of another element from one member to the next, as the one that binds comes first. Outside metals each face has its own zero, its vacuum level, so a change of binding energy between faces includes that of their potentials, and spectra wouldn't show it as it stands. Members can differ in their site and coverage, and their own records have the known errors."], "members": [{"member": "β-Si₃N₄(0001) with 6.0 NH₂ and 6.0 NH per nm²", "note": "3d5/2 of Zr in ZrCl4, bonded to 4 Cl, and to N of the surface; counted from free ZrCl4's Zr bonded to 4 Cl; its sort is unchecked against measurements", "r²SCAN": -3.9, "HSE06": -3.9, "PBEsol": -3.89}, {"member": "β-Si₃N₄(10-10) with 4.5 NH₂ and 4.5 NH per nm²", "note": "3d5/2 of Zr in ZrCl4, bonded to 4 Cl, and to 2 N of the surface; counted from free ZrCl4's Zr bonded to 4 Cl; its sort is unchecked against measurements", "r²SCAN": -3.11, "HSE06": -3.1, "PBEsol": -3.14}, {"member": "amorphous Si₃N₄ with 4.3 NH₂ and 4.3 NH per nm²", "note": "3d5/2 of Zr in ZrCl4, bonded to 4 Cl, and to 2 N of the surface; counted from free ZrCl4's Zr bonded to 4 Cl; its own record has a doubt; its sort is unchecked against measurements. Its energy was slow to settle, probably as electrons drifted into a level that the hole pulls down, so every functional's value may include some or all of that transfer.", "r²SCAN": -3.13, "HSE06": -3.07, "PBEsol": -3.15}], "agreement": {"margin": 0.1, "all methods": {"on_each_member's_sign": {"agree": 3, "disagree": 0}, "on_each_pair's_order": {"agree": 2, "disagree": 0, "too_close_to_tell": 1}}, "HSE06 against r²SCAN": {"on_each_member's_sign": {"agree": 3, "disagree": 0}, "on_each_pair's_order": {"agree": 2, "disagree": 0, "too_close_to_tell": 1}, "mean_difference": 0.0233, "mean_absolute_difference_as_percent_of_the_mean_size": 0.7, "mean_absolute_difference_in_changes_between_members_as_percent_of_their_mean_size": 7.6}, "PBEsol against r²SCAN": {"on_each_member's_sign": {"agree": 3, "disagree": 0}, "on_each_pair's_order": {"agree": 2, "disagree": 0, "too_close_to_tell": 1}, "mean_difference": -0.0133, "mean_absolute_difference_as_percent_of_the_mean_size": 0.6, "mean_absolute_difference_in_changes_between_members_as_percent_of_their_mean_size": 5.1}}}, {"quantity": "Cl 2p3/2 binding energy from the clean face's vacuum level, in eV", "methods_and_checks": ["Plane-wave PAW DFT in VASP 6.6.1, as the difference of total energies with and without a core hole, corrected on a surface for the hole's periodic images. Each functional takes the same structure, which r²SCAN+rVV10 in our DFT code relaxed, mostly from a learned potential's proposal. Each element's binding energies are tied to one measured line, so the functionals' agreement on their size shows little, and it's their changes between members that test them. The runs have a frozen core, and on our test molecules r²SCAN's 2p shifts of Al, Si, P and S were on average 6 to 7% larger than all-electron PySCF's, by up to 0.6 eV, and some metals' were off by as large a share or more. A small shift whose initial- and final-state parts nearly cancel can be off by a larger one. A member with unlike atoms of an element gives the sort that its note names. Unless the quantity names an element, that atom can be of another element from one member to the next, as the one that binds comes first. Outside metals each face has its own zero, its vacuum level, so a change of binding energy between faces includes that of their potentials, and spectra wouldn't show it as it stands. Members can differ in their site and coverage, and their own records have the known errors."], "members": [{"member": "β-Si₃N₄(0001) with 6.0 NH₂ and 6.0 NH per nm²", "note": "2p3/2 of Cl in ZrCl4, bonded to Zr; its sort is unchecked against measurements", "r²SCAN": 202.05, "HSE06": 202.05, "PBEsol": 202.1}, {"member": "β-Si₃N₄(10-10) with 4.5 NH₂ and 4.5 NH per nm²", "note": "2p3/2 of Cl in ZrCl4, bonded to Zr; the mean of 2 at 202.24 and 2 at 202.72 in r²SCAN; its sort is unchecked against measurements", "r²SCAN": 202.48, "HSE06": 202.48, "PBEsol": 202.52}, {"member": "amorphous Si₃N₄ with 4.3 NH₂ and 4.3 NH per nm²", "note": "2p3/2 of Cl in ZrCl4, bonded to Zr; its sort is unchecked against measurements", "r²SCAN": 202.3, "HSE06": 202.31, "PBEsol": 202.35}], "agreement": {"margin": 0.1, "all methods": {"on_each_member's_sign": {"agree": 3, "disagree": 0}, "on_each_pair's_order": {"agree": 3, "disagree": 0}}, "HSE06 against r²SCAN": {"on_each_member's_sign": {"agree": 3, "disagree": 0}, "on_each_pair's_order": {"agree": 3, "disagree": 0}, "mean_difference": 0.00333, "mean_absolute_difference_as_percent_of_the_mean_size": 0.0, "mean_absolute_difference_in_changes_between_members_as_percent_of_their_mean_size": 2.3}, "PBEsol against r²SCAN": {"on_each_member's_sign": {"agree": 3, "disagree": 0}, "on_each_pair's_order": {"agree": 3, "disagree": 0}, "mean_difference": 0.0467, "mean_absolute_difference_as_percent_of_the_mean_size": 0.0, "mean_absolute_difference_in_changes_between_members_as_percent_of_their_mean_size": 2.3}}}, {"quantity": "shift from free ZrCl4's Cl bonded to Zr, in eV", "methods_and_checks": ["Plane-wave PAW DFT in VASP 6.6.1, as the difference of total energies with and without a core hole, corrected on a surface for the hole's periodic images. Each functional takes the same structure, which r²SCAN+rVV10 in our DFT code relaxed, mostly from a learned potential's proposal. Each element's binding energies are tied to one measured line, so the functionals' agreement on their size shows little, and it's their changes between members that test them. The runs have a frozen core, and on our test molecules r²SCAN's 2p shifts of Al, Si, P and S were on average 6 to 7% larger than all-electron PySCF's, by up to 0.6 eV, and some metals' were off by as large a share or more. A small shift whose initial- and final-state parts nearly cancel can be off by a larger one. A member with unlike atoms of an element gives the sort that its note names. Unless the quantity names an element, that atom can be of another element from one member to the next, as the one that binds comes first. Outside metals each face has its own zero, its vacuum level, so a change of binding energy between faces includes that of their potentials, and spectra wouldn't show it as it stands. Members can differ in their site and coverage, and their own records have the known errors."], "members": [{"member": "β-Si₃N₄(0001) with 6.0 NH₂ and 6.0 NH per nm²", "note": "2p3/2 of Cl in ZrCl4, bonded to Zr; counted from free ZrCl4's Cl bonded to Zr; its sort is unchecked against measurements", "r²SCAN": -3.95, "HSE06": -3.97, "PBEsol": -3.91}, {"member": "β-Si₃N₄(10-10) with 4.5 NH₂ and 4.5 NH per nm²", "note": "2p3/2 of Cl in ZrCl4, bonded to Zr; the mean of 2 at -3.76 and 2 at -3.28 in r²SCAN; counted from free ZrCl4's Cl bonded to Zr; its sort is unchecked against measurements", "r²SCAN": -3.52, "HSE06": -3.54, "PBEsol": -3.49}, {"member": "amorphous Si₃N₄ with 4.3 NH₂ and 4.3 NH per nm²", "note": "2p3/2 of Cl in ZrCl4, bonded to Zr; counted from free ZrCl4's Cl bonded to Zr; its sort is unchecked against measurements", "r²SCAN": -3.7, "HSE06": -3.72, "PBEsol": -3.66}], "agreement": {"margin": 0.1, "all methods": {"on_each_member's_sign": {"agree": 3, "disagree": 0}, "on_each_pair's_order": {"agree": 3, "disagree": 0}}, "HSE06 against r²SCAN": {"on_each_member's_sign": {"agree": 3, "disagree": 0}, "on_each_pair's_order": {"agree": 3, "disagree": 0}, "mean_difference": -0.02, "mean_absolute_difference_as_percent_of_the_mean_size": 0.5, "mean_absolute_difference_in_changes_between_members_as_percent_of_their_mean_size": 0.0}, "PBEsol against r²SCAN": {"on_each_member's_sign": {"agree": 3, "disagree": 0}, "on_each_pair's_order": {"agree": 3, "disagree": 0}, "mean_difference": 0.0367, "mean_absolute_difference_as_percent_of_the_mean_size": 1.0, "mean_absolute_difference_in_changes_between_members_as_percent_of_their_mean_size": 2.3}}}, {"quantity": "shift from the substrate's own line, of a surface atom that the species has changed, in eV", "methods_and_checks": ["Plane-wave PAW DFT in VASP 6.6.1, as the difference of total energies with and without a core hole, corrected on a surface for the hole's periodic images. Each functional takes the same structure, which r²SCAN+rVV10 in our DFT code relaxed, mostly from a learned potential's proposal. Each element's binding energies are tied to one measured line, so the functionals' agreement on their size shows little, and it's their changes between members that test them. The runs have a frozen core, and on our test molecules r²SCAN's 2p shifts of Al, Si, P and S were on average 6 to 7% larger than all-electron PySCF's, by up to 0.6 eV, and some metals' were off by as large a share or more. A small shift whose initial- and final-state parts nearly cancel can be off by a larger one. A member with unlike atoms of an element gives the sort that its note names. Unless the quantity names an element, that atom can be of another element from one member to the next, as the one that binds comes first. Outside metals each face has its own zero, its vacuum level, so a change of binding energy between faces includes that of their potentials, and spectra wouldn't show it as it stands. Members can differ in their site and coverage, and their own records have the known errors."], "members": [{"member": "β-Si₃N₄(0001) with 6.0 NH₂ and 6.0 NH per nm²", "note": "1s of surface N bonded to H and Si, and to Zr of the species; its sort is unchecked against measurements", "r²SCAN": 0.14, "HSE06": 0.15, "PBEsol": 0.12}, {"member": "β-Si₃N₄(10-10) with 4.5 NH₂ and 4.5 NH per nm²", "note": "1s of surface N bonded to 2 H and Si, and to Zr of the species; its sort is unchecked against measurements", "r²SCAN": 1.36, "HSE06": 1.4, "PBEsol": 1.22}, {"member": "amorphous Si₃N₄ with 4.3 NH₂ and 4.3 NH per nm²", "note": "1s of surface N bonded to 3 Si, and to Zr of the species; its sort is unchecked against measurements", "r²SCAN": 0.95, "HSE06": 1.0, "PBEsol": 0.9}], "agreement": {"margin": 0.1, "all methods": {"on_each_member's_sign": {"agree": 3, "disagree": 0}, "on_each_pair's_order": {"agree": 3, "disagree": 0}}, "HSE06 against r²SCAN": {"on_each_member's_sign": {"agree": 3, "disagree": 0}, "on_each_pair's_order": {"agree": 3, "disagree": 0}, "mean_difference": 0.0333, "mean_absolute_difference_as_percent_of_the_mean_size": 4.1, "mean_absolute_difference_in_changes_between_members_as_percent_of_their_mean_size": 3.3}, "PBEsol against r²SCAN": {"on_each_member's_sign": {"agree": 3, "disagree": 0}, "on_each_pair's_order": {"agree": 3, "disagree": 0}, "mean_difference": -0.07, "mean_absolute_difference_as_percent_of_the_mean_size": 8.6, "mean_absolute_difference_in_changes_between_members_as_percent_of_their_mean_size": 9.8}}}]}